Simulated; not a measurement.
{"property": "core-level binding energies and their shifts (XPS)", "surface": "bare Pt(111)", "species": "H2O2 (hydrogen peroxide), after a reaction on the surface. It is split into 2 × OH (bonded to the surface's Pt). Within the adsorbate 1 O–O bond opened.", "structure_from": "r²SCAN+rVV10 in our DFT code relaxed it, after a search with a learned potential. That search was for the whole adsorbate and met this product on the way, so other products may lie lower, and the barrier to it wasn't calculated. In that functional it lies at -2.76 eV from the clean slab and the free adsorbate.", "series": ["Core levels of the products of the adsorption of oxidants on bare Pt(111), changing the oxidant", "Core levels of the products of the adsorption of H2O2 on the close-packed faces of bare metals, changing the metal"], "slab": "The slab was cut from the bulk crystal, with 4 atomic layers. The lowest 2 are held at the bulk's places. Here its cell has 64 Pt, 2 O and 2 H in all, on 1.07 nm², which makes 0.94 of the added species per nm².", "definition": "A binding energy is the energy that takes one electron out of that atom's core shell, with the other electrons relaxed and the nuclei held, as in the main line of an X-ray photoelectron spectrum (XPS). It counts from the Fermi level. For a shift from a gas, the clean face's work function is added. A shift is this line less the other, so that a positive one is a higher binding energy. Its initial-state part is the change in the depth of the shell's Kohn–Sham level without a hole, and its final-state part is the rest, which is negative where the hole is better screened. Satellites, multiplets and vibrations are left out.", "method": "Plane-wave PAW DFT in VASP 6.6.1, in r²SCAN, RPBE and PBEsol, all on that one structure, with a cutoff of 450 eV, real-space projectors, Gaussian smearing of 0.15 eV, a Γ-centred 3×3 mesh, and the Coulomb kernel cut off across the vacuum. The PAW files are Pt, O and H. Each energy is the difference of two self-consistent total energies, with and without the hole (ΔSCF). The hole is spherical and has no spin, and the rest of the core is frozen. The runs have no spin. The electron goes to the Fermi level. Our own classical correction, for a charge and its mirror image with the calculated dipole, takes out the repulsion of the hole's periodic images. Charges are Bader's, from critic2, and count the hole's own. They're only a rough guide to a shift, since a hole makes its atom's basin swell, and the border between two atoms of one element moves easily. So a species' gain of Bader electrons overstates what the hole draws from the slab, most of all where its atom is bonded to the surface. A bond here is a distance within about 0.4 Å of the sum of two covalent radii.", "scale": "The calculation gives only differences, so each functional is made to match one measured line of each element, which no shift depends on: O 1s at 539.9 eV in H2O gas (as given by Ozaki et al., 2016); Pt 4f7/2 at 71.07 eV from the Fermi level in platinum (as given by NIST Technical Note 1289).", "known_errors": "Our lab check was on faces of metals, clean and with atoms or small molecules. r²SCAN missed 19 measured shifts of the substrate's own top atoms by 0.07 eV on average, or 20% of their mean size (RPBE by 0.06 eV and PBEsol by 0.06 eV), and by 0.1 at most, and had the right sign in 15 of the 15 of 0.2 eV or more. It missed 34 binding energies by 0.20 eV on average, or 0.05% (RPBE by 0.26 eV and PBEsol by 0.27 eV), and by 0.7 at most. In a change of those from one species or surface to another it missed by 0.29 eV, or 23% of the changes' mean size. That met our own marks. On the molecules by which we chose the PAW files, r²SCAN's shifts differed on average from those of all-electron PySCF, whose whole core relaxes, by 0.03 eV for O (2%; 8 molecules; 0.05 eV in the final-state part alone) and 0.03 eV for Pt (2%; 3 molecules; 0.05 eV in the final-state part alone). In tests on Al, Cu or Ru, a line moved by 0.02 eV on average and 0.07 at most with the holes twice as far apart, at the same coverage (6 holes, in PBEsol); by 0.01 eV on average and 0.02 at most with a finer k-mesh (6 holes, in PBEsol); by 0.04 eV on average and 0.14 at most with a cutoff of 600 eV and exact projectors (6 holes, in r²SCAN). At the top of a tall species the holes' distance moved one by 0.11 eV. No thicker slab of a metal was tested. No shift of a surface species from a free molecule was checked against measurements, and such a one also has the error of the face's vacuum level. The lines are for this coverage, and include the field of the species in the other cells. In three PBEsol tests outside metals, a quarter of the coverage moved a line by 0.14 to 0.37 eV, or 14 to 27% of the species' change to the vacuum level. A line also depends on its structure: bonds 0.02 Å shorter moved one molecule's Hf 4f by 0.22 eV.", "substrate": {"about": "Its own lines are of a hole in a supercell of 64 atoms of the bulk crystal, at the slab's calculated lattice. The scales' crystals have lattices of their own, so even a pure metal's line can differ a little from the one that sets its scale.", "binding_energy_eV": {"Pt 4f7/2": {"r²SCAN": 71.06, "RPBE": 71.06, "PBEsol": 71.06}}, "clean_face's_work_function_eV": {"r²SCAN": 5.79, "RPBE": 5.53, "PBEsol": 5.84}, "work_function_with_the_species_in_r²SCAN_eV": 5.71}, "lines": [{"line": "O 1s", "atom": "O1", "which_is": "O in OH, bonded to H, and to 2 Pt of the surface", "atoms_like_it_with_itself": 1, "bond_lengths_ang": {"H": [1.03], "surface Pt": [2.07, 2.07]}, "hydrogen_bonds": ["donated to O, 1.51 Å from the H"], "height_over_the_clean_face's_outermost_heavy_atom_ang": 1.6, "binding_energy_eV": {"r²SCAN": 529.82, "RPBE": 529.94, "PBEsol": 530.07}, "shifts": [{"from": "free H2O2's O bonded to H and O", "eV": {"r²SCAN": -5.27, "RPBE": -5.38, "PBEsol": -5.07}, "initial-state_part_in_r²SCAN_eV": 0.11, "final-state_part_in_r²SCAN_eV": -5.38}], "in_r²SCAN": {"bader_charge_without_and_with_the_hole_e": [-0.97, -0.73], "species'_gain_of_bader_electrons_with_the_hole": 0.72, "correction_for_the_hole's_images_already_included_eV": 0.0}}, {"line": "O 1s", "atom": "O2", "which_is": "O in OH, bonded to H, and to Pt of the surface", "atoms_like_it_with_itself": 1, "bond_lengths_ang": {"H": [0.97], "surface Pt": [2.02]}, "hydrogen_bonds": ["accepted from O, 1.51 Å from the H"], "height_over_the_clean_face's_outermost_heavy_atom_ang": 2.0, "binding_energy_eV": {"r²SCAN": 529.88, "RPBE": 529.97, "PBEsol": 530.04}, "shifts": [{"from": "free H2O2's O bonded to H and O", "eV": {"r²SCAN": -5.21, "RPBE": -5.35, "PBEsol": -5.1}, "initial-state_part_in_r²SCAN_eV": -0.72, "final-state_part_in_r²SCAN_eV": -4.49}], "in_r²SCAN": {"bader_charge_without_and_with_the_hole_e": [-1.05, null], "species'_gain_of_bader_electrons_with_the_hole": 0.56, "correction_for_the_hole's_images_already_included_eV": -0.02}}, {"line": "Pt 4f7/2", "atom": "Pt3", "which_is": "surface Pt bonded to 9 Pt, and to O of the species", "atoms_like_it_with_itself": 3, "bond_lengths_ang": {"Pt": "2.71 to 3.03", "species O": [2.07]}, "height_over_the_clean_face's_outermost_heavy_atom_ang": 0.1, "binding_energy_eV": {"r²SCAN": 71.22, "RPBE": 71.17, "PBEsol": 71.17}, "shifts": [{"from": "the substrate's own line", "eV": {"r²SCAN": 0.16, "RPBE": 0.11, "PBEsol": 0.11}, "initial-state_part_in_r²SCAN_eV": 0.04, "final-state_part_in_r²SCAN_eV": 0.12}], "in_r²SCAN": {"bader_charge_without_and_with_the_hole_e": [0.18, 0.2], "range_of_the_like_atoms'_initial-state_shifts_from_this_one_eV": [0.0, 0.17], "correction_for_the_hole's_images_already_included_eV": 0.0}}], "agreement_of_the_functionals": {"shifts_whose_sign_they_agree_on": 3, "shifts_whose_sign_they_disagree_on": 0, "their_mean_span": "0.21 eV, or 6% of the shifts' mean size"}, "clean_face's_top_atoms'_binding_energies_in_r²SCAN_eV": ["Pt bonded to 9 Pt, 0.0 Å deep: 70.72", "Pt bonded to 12 Pt, 2.3 Å deep: 71.01"], "structure": {"about": "In Å, with z along the outward normal. The atoms with lines are numbered, and the rest of the species and the slab's nearest atoms follow.", "cell_ang": [[11.102, 0.0, 0.0], [-5.551, 9.615, 0.0], [0.0, 0.0, 20.0]], "atoms": ["O1 0.00 0.00 0.00", "O2 -0.06 -2.46 0.46", "Pt3 -1.42 0.07 -1.51", "H 0.00 -0.96 0.37", "H 0.74 -2.87 0.81", "Pt 0.01 -2.60 -1.55", "Pt 1.43 0.07 -1.50", "Pt -2.73 0.71 -3.79", "Pt -2.80 2.42 -1.57", "Pt -4.18 -0.03 -1.56", "Pt 0.00 2.48 -1.63", "Pt 0.00 0.74 -3.86", "Pt -2.79 -2.43 -1.60", "Pt -1.38 -1.66 -3.82", "Pt 2.80 -2.43 -1.59", "Pt -4.14 4.72 -1.58", "Pt -1.40 -4.89 -1.59"]}, "run_times": ["the ground state of a slab in VASP, in PBEsol and then RPBE and then r²SCAN (68 atoms): 2,135 s on 16 vCPUs (AMD EPYC).", "a core hole of a slab in VASP, in PBEsol and then RPBE and then r²SCAN, 3 runs (68 atoms): 1,322 to 2,113 s each on 16 vCPUs (AMD EPYC, Intel Xeon)."]}